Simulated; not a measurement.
{"formula": "TaO2(OH)", "space_group": "P1", "property": "spin–orbit splittings at the band edges", "method": {"name": "r²SCAN with spin–orbit coupling", "program": "dft", "known_error": "In our tests on 11 semiconductors with no atom heavier than tellurium, r²SCAN's split-off energies were typically 5% under the measured ones (in Carrier and Wei, arXiv:cond-mat/0403409), while its gaps are usually too narrow, and its spin splittings have had only one test against measurement (Sakano et al., arXiv:1205.3005)."}, "notes": ["The bands, and so the gap, were made self-consistent with spin–orbit coupling, with no atom moved.", "Coordinates of k are in the reciprocal axes of the conventional cell.", "The remaining notes are on the crystal's structure and ground state.", "In a wide-gap oxide of Ti, V, Nb, Ta, Mo or W, the gap in r²SCAN is typically 0 to 15% below the measured edge of absorption, by our tests."], "caution": "The crystal's structure or ground state is in some doubt; see the notes after the results.", "values": {"r²SCAN_gap_without_the_coupling_eV": 3.25, "r²SCAN_gap_with_the_coupling_eV": 3.15, "valence_top_at": "zone-boundary point k = (−0.5, 0.5, 0.5)", "conduction_bottom_at": "near k = (0.02, −0.03, 0.02)", "valence_spin_splitting_meV": 0, "valence_spin_splitting_coefficient_α_eV_Å": "under 0.05", "conduction_split_off_energy_eV": 0.43, "conduction_spin_splitting_meV": 10, "conduction_spin_splitting_coefficient_α_eV_Å": 0.17}, "measured": ["Measured on H2Ta2O6 (phase not stated): optical gap 4.7 eV (powder, described as N-doped, UV-vis diffuse reflectance)."], "structure": {"cell": {"a": 6.598, "b": 6.62, "c": 6.621, "alpha": 109.03, "beta": 109.68, "gamma": 109.68}, "sites": [["Ta", "1a", 0, 0, 0], ["Ta", "1a", 0.0007, 0.4988, 0.4967], ["Ta", "1a", 0.5045, 0.015, 0.5019], ["Ta", "1a", 0.5345, 0.5463, 0.044], ["O", "1a", 0.0496, 0.3099, 0.2592], ["O", "1a", 0.195, 0.3994, 0.746], ["O", "1a", 0.2164, 0.994, 0.3026], ["O", "1a", 0.3466, 0.2198, 0.0443], ["O", "1a", 0.3456, 0.818, 0.6487], ["O", "1a", 0.4521, 0.7212, 0.2564], ["O", "1a", 0.6231, 0.3483, 0.7992], ["O", "1a", 0.6925, 0.8077, 0.992], ["O", "1a", 0.7049, 0.2229, 0.4154], ["O", "1a", 0.8237, 0.601, 0.302], ["O", "1a", 0.837, 0.0552, 0.7462], ["O", "1a", 0.9853, 0.7069, 0.7954], ["H", "1a", 0.0611, 0.2616, 0.7359], ["H", "1a", 0.4712, 0.2037, 0.1609], ["H", "1a", 0.4758, 0.8358, 0.7938], ["H", "1a", 0.7704, 0.4742, 0.8144]], "relaxed_in": "r²SCAN", "starting_structure": "a calculated one from the Alexandria database"}, "ground_state": {"method": "r²SCAN", "program": "dft", "energy_above_hull_meV_per_atom": 20, "magnetic_order": "none"}, "notes_on_the_results": {"notes": ["Without the coupling, the conduction edge at Γ has three levels within 194 meV. With it, the second pair of levels there lies 123 meV higher than the first, and the third 517 meV higher. That fits one threefold level which the crystal field has split, with a split-off energy of 434 meV, though the levels' orbitals weren't examined.", "Without the coupling, the valence edge isn't a threefold level that lies clear of the other bands, so it gets no split-off energy.", "Spins at the valence edge: the band's two branches lie within 1 meV of each other. Near the zone-boundary point k = (−0.5, 0.5, 0.5) they have no splitting that is linear in k, or one with a coefficient under 0.05 eV Å. The fit gives about 0.005, which is too small to be resolved here.", "Spins at the conduction edge: the band's two branches lie 10 meV apart. The edge lies 0.036 Å⁻¹ from Γ, where time reversal makes them meet, and 2.2 meV lower than the band there. Near Γ they part by 2αk, with a linear coefficient α of 0.17 eV Å roughly along [0 3 −1], 0.09 roughly along [2 0 −1], and next to nothing at right angles to both. The spins mix Rashba's pattern with a radial one. Their component along any one axis makes up at most 85% of their squared length, with each direction of k weighted by its splitting squared. But the spin–orbit field that splits the branches keeps less to one axis than the spins do, since they follow it more fully along some axes than along others. The field's share, which is the largest α² over the sum of α² along α's three principal axes, is 77%, and counts as the overall share. Rashba's pattern makes up 43% of the spins' squared length, with the same weights.", "The remaining notes are on the crystal's structure and ground state.", "Learned potentials relaxed some other structures of this formula and put them higher, and DFT didn't calculate them, so one may still be lower."]}, "run_times": {"this_property": ["r²SCAN+SOC single point with band energies (20 atoms, 48 k-points, with a search for the band edges over many further k-points): 38 s on 16 vCPUs (AMD EPYC)."]}}